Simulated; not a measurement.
{"material": "amorphous Ta₇₁Ti₂₃Ba₆ oxide", "family": "optical oxide films and glasses", "design": {"base": "Ta", "second": "Ti", "second_percent": 23, "third": "Ba", "third_percent": 6, "fourth": null, "fourth_percent": 0}, "nominal_atomic_percent": {"Ba": 1.82, "O": 69.65, "Ta": 21.55, "Ti": 6.98}, "method": "One cell of this glass, which learned potentials quenched from the melt and DFT then relaxed. One cell's values scatter about the glass's. Springs kept the hot anions from pairing. So fast a quench leaves more disorder than a real glass has, and the composition may really crystallise or unmix. VASP then calculated the cells in r²SCAN+rVV10 at one k-point, without spin. A cell counts as relaxed if no force is over 0.15 eV/Å. A learned potential proposes how the ions follow a strain or a field, and directions in which it slides are pinned. That can leave one cell's modulus a fifth too high. The moduli are Voigt's averages, an upper bound. Neighbours are counted within 1.32 times the cation's usual distance to its three nearest anions, and their means are over the cations. The mean bond length averages each kind of bond's median. The formation energy is from the elements' crystals and molecules, whose runs had their own cutoff and k-meshes, with no correction. The electrons' responses are plain r²SCAN's. The spectrum is of independent electrons on a finer mesh, with the empty bands raised by HSE06's shift. Tauc's line is fitted where α is 30,000 to 200,000 per cm, and no gap is given where it ends well below the cells' lowest transitions. The index is at 633 nm, from ε∞ in a finite field, with that spectrum's dispersion.", "check_against_measurements": {"summary": "Against measurements on dense films and bulk glasses of oxides and oxynitrides, this method's mean error, and its root-mean-square error in a change, were: density 1% low and 5% (45 cases); Young's modulus 18% low and 21% (29 cases); index 1% high and 3% (34 cases); dielectric constant κ 3% low and 37% (76 cases); Tauc gap 13% low and 23% (31 cases, and 1 with no value). Over amorphous materials of all sorts, they were 1% high and 2% for 50 bond lengths, and 1% high and 13% for 53 coordination numbers. No formation energy or thermal conductivity was compared.", "properties": {"density": {"bar": "met", "least_change_taken_as_resolved": "12%"}, "Young's modulus": {"bar": "missed, with an error in a change of 21% (23% among films), against a bar of 11% and 64% for predicting no change", "least_change_taken_as_resolved": "26%"}, "refractive index": {"bar": "missed, with an error in a change of 4.1% among films, against a bar of 3.5% and 19% for predicting no change", "least_change_taken_as_resolved": "7%"}, "dielectric constant κ": {"bar": "missed, with an error in a change of 37% (45% among films), against a bar of 15% and 90% for predicting no change", "least_change_taken_as_resolved": "57%"}, "Tauc gap": {"bar": "missed, with an error in a change of 23%, against a bar of 9% and 39% for predicting no change", "least_change_taken_as_resolved": "26%"}, "mean bond length": {"bar": "missed, with an error in a change of 2.7% among films, against a bar of 2% and 22% for predicting no change", "least_change_taken_as_resolved": "4%"}, "mean coordination number": {"bar": "missed, with an error in a change of 13% (15% among films), against a bar of 10% and 69% for predicting no change", "least_change_taken_as_resolved": "17%"}}}, "atoms_in_the_cell": {"Ba": 1, "O": 70, "Ta": 22, "Ti": 7}, "density_g_per_cm3": 6.957, "youngs_modulus_gpa": 113.492, "mean_coordination": 5.767, "mean_bond_length_angstrom": 2.008, "formation_energy_ev_per_atom": -3.113, "bulk_modulus_gpa": 81.631, "shear_modulus_gpa": 44.742, "failures": [], "structure_from_the_learned_potential": {"cubic_cell_side_angstrom": 11.014, "positions_angstrom": {"Ba": [[10.839, 4.389, 2.951]], "O": [[1.748, 10.827, 9.898], [2.86, 4.009, 6.195], [3.996, 5.73, 4.256], [1.833, 6.25, 2.539], [3.075, 0.824, 7.669], [1.742, 8.109, 10.785], [9.31, 2.488, 1.067], [5.136, 8.686, 7.874], [6.038, 5.607, 0.906], [0.96, 4.556, 0.186], [4.081, 1.803, 5.062], [2.664, 3.057, 3.37], [10.754, 9.79, 8.253], [2.82, 5.712, 9.836], [8.826, 10.543, 1.987], [7.764, 1.876, 10.055], [8.646, 0.523, 8.087], [6.006, 5.121, 6.329], [7.231, 1.395, 3.948], [7.999, 8.998, 7.313], [5.429, 2.297, 7.668], [9.966, 3.833, 6.672], [3.301, 0.8, 1.225], [0.981, 0.045, 6.154], [5.121, 1.804, 2.66], [10.569, 1.224, 3.019], [5.663, 4.013, 4.123], [0.191, 1.678, 8.241], [10.089, 6.827, 6.637], [4.342, 10.06, 6.003], [6.5, 4.267, 9.832], [7.415, 7.477, 5.366], [10.991, 6.833, 1.083], [8.004, 5.312, 7.951], [3.683, 6.288, 1.001], [5.296, 1.201, 10.022], [2.938, 6.595, 7.256], [7.746, 2.691, 7.605], [5.08, 7.669, 5.664], [4.017, 9.586, 10.459], [8.667, 8.414, 10.157], [6.24, 8.498, 0.521], [9.863, 6.657, 3.942], [4.562, 4.658, 8.486], [8.532, 3.749, 3.537], [7.169, 5.975, 3.315], [6.394, 10.884, 1.349], [4.335, 10.605, 3.474], [10.107, 9.461, 4.694], [2.337, 3.168, 9.061], [9.76, 3.67, 9.493], [2.583, 8.085, 4.827], [8.649, 5.235, 0.56], [8.353, 7.932, 1.541], [6.751, 9.845, 4.528], [1.724, 0.275, 3.757], [10.151, 6.436, 9.455], [5.216, 7.602, 3.042], [0.471, 1.814, 0.061], [0.665, 10.429, 1.245], [2.891, 8.831, 2.06], [9.796, 1.298, 5.641], [6.263, 11.012, 7.078], [2.226, 9.274, 7.655], [5.305, 6.965, 9.754], [0.766, 4.87, 8.212], [9.298, 10.754, 10.611], [4.144, 3.536, 0.279], [6.695, 2.936, 1.179], [6.928, 10.188, 9.643]], "Ta": [[3.365, 8.304, 6.605], [10.928, 0.111, 4.645], [6.351, 9.107, 6.273], [9.895, 5.415, 7.805], [4.734, 5.335, 10.434], [5.918, 6.132, 4.759], [9.014, 9.8, 8.729], [6.097, 0.035, 3.212], [6.742, 1.133, 8.645], [0.609, 3.188, 9.856], [2.301, 9.802, 0.417], [4.844, 1.899, 0.665], [1.384, 0.011, 8.061], [2.661, 4.755, 7.924], [3.186, 7.356, 3.19], [6.467, 4.145, 7.918], [1.85, 6.301, 0.446], [7.874, 9.746, 0.567], [10.269, 0.716, 1.234], [6.58, 7.043, 1.841], [9.458, 6.821, 0.118], [6.964, 3.066, 3.105]], "Ti": [[4.477, 0.831, 6.587], [8.268, 3.358, 10.919], [3.185, 1.075, 3.255], [5.409, 8.819, 9.754], [9.621, 2.146, 7.222], [3.742, 3.708, 4.594], [9.36, 7.7, 5.121]]}}, "structure_relaxed_by_dft": {"cubic_cell_side_angstrom": 10.998, "positions_angstrom": {"Ba": [[10.837, 4.459, 2.832]], "O": [[1.748, 10.754, 9.862], [2.832, 3.962, 6.192], [3.952, 5.672, 4.226], [1.857, 6.221, 2.511], [3.024, 0.832, 7.644], [1.852, 8.052, 10.663], [9.587, 2.613, 0.944], [5.022, 8.65, 7.826], [6.203, 5.727, 0.752], [0.959, 4.592, 0.143], [4.055, 1.74, 5.017], [2.702, 3.021, 3.315], [10.651, 9.794, 8.309], [2.882, 5.662, 9.826], [7.735, 10.016, 2.506], [7.589, 1.933, 10.166], [8.624, 0.505, 8.253], [5.913, 5.365, 6.491], [7.243, 1.551, 3.926], [7.98, 8.883, 7.185], [5.449, 2.334, 7.558], [10.073, 3.76, 6.642], [3.227, 0.69, 1.163], [0.976, 10.926, 6.131], [5.163, 1.907, 2.507], [10.29, 1.004, 2.978], [5.644, 3.933, 4.481], [0.195, 1.643, 8.282], [10.093, 6.731, 6.454], [4.238, 10.054, 5.984], [6.592, 4.334, 9.759], [7.326, 7.494, 5.14], [0.064, 6.913, 1.002], [8.044, 5.256, 7.779], [3.762, 6.174, 1.015], [5.129, 1.113, 9.805], [2.976, 6.558, 7.232], [7.757, 2.661, 7.61], [4.994, 7.701, 5.574], [4.052, 9.589, 10.426], [8.711, 8.58, 10.247], [6.143, 8.481, 0.573], [9.716, 6.674, 3.753], [4.568, 4.58, 8.509], [8.714, 3.774, 3.931], [6.976, 5.63, 3.252], [6.244, 0.22, 1.047], [4.45, 10.638, 3.351], [10.062, 9.392, 4.657], [2.346, 3.149, 9.031], [9.774, 3.661, 9.349], [2.511, 8.05, 4.806], [8.838, 5.237, 0.513], [8.363, 7.825, 1.493], [6.612, 10.117, 4.723], [1.671, 0.369, 3.741], [10.023, 6.555, 9.299], [5.226, 7.543, 3.056], [0.799, 1.851, 0.102], [0.704, 10.345, 1.225], [2.929, 8.773, 2.023], [9.75, 1.196, 5.717], [6.166, 10.937, 7.19], [2.132, 9.201, 7.671], [5.32, 6.933, 9.697], [0.8, 4.906, 8.253], [9.163, 10.902, 0.2], [4.393, 3.452, 0.244], [7.113, 3.332, 1.428], [6.923, 10.135, 9.616]], "Ta": [[3.298, 8.304, 6.59], [10.862, 0.062, 4.651], [6.253, 9.106, 6.193], [9.913, 5.388, 7.729], [4.782, 5.25, 10.447], [5.823, 6.085, 4.783], [8.869, 9.679, 8.624], [6.252, 0.186, 3.103], [6.705, 1.153, 8.655], [0.634, 3.217, 9.799], [2.344, 9.739, 0.383], [4.761, 1.639, 0.579], [1.34, 10.979, 8.043], [2.696, 4.757, 7.91], [3.198, 7.331, 3.197], [6.458, 4.146, 7.879], [1.922, 6.286, 0.429], [7.626, 9.763, 0.647], [10.513, 0.848, 1.132], [6.646, 7.019, 1.89], [9.508, 6.88, 0.071], [7.11, 3.362, 3.305]], "Ti": [[4.445, 0.817, 6.593], [8.295, 3.407, 10.969], [3.229, 1.042, 3.283], [5.374, 8.738, 9.668], [9.61, 2.151, 7.261], [3.72, 3.651, 4.606], [9.283, 7.652, 5.018]]}}, "run_times": ["melt and quench on the learned potential PET-MAD-S 1.6 (with VASP's single points, to correct its pressure), 6 runs (100 to 102 atoms): 8,078 to 9,484 s each on 4 vCPUs (AMD EPYC).", "r²SCAN+rVV10 relaxation in VASP, 6 runs (100 to 102 atoms): 565 to 3,217 s each on 16 vCPUs (AMD EPYC, Intel Xeon).", "r²SCAN response to a field in VASP, 4 runs (102 atoms): 1,446 to 3,010 s each on 16 vCPUs (AMD EPYC, Intel Xeon).", "r²SCAN+rVV10 force constants in VASP, 4 runs (102 atoms): 562 to 1,010 s each on 16 vCPUs (AMD EPYC, Intel Xeon).", "r²SCAN+rVV10 elastic constants in VASP, 6 runs (100 to 102 atoms): 980 to 1,639 s each on 16 vCPUs (AMD EPYC, Intel Xeon).", "HSE06 levels in VASP, 4 runs (102 atoms): 356 to 514 s each on 16 vCPUs (AMD EPYC).", "r²SCAN optical spectrum in VASP, 4 runs (102 atoms): 656 to 1,174 s each on 16 vCPUs (AMD EPYC, Intel Xeon).", "r²SCAN response to a field in VASP (again, by damped steps, as the Born charges had missed their sum rule) (102 atoms): 4,791 s on 16 vCPUs (AMD EPYC)."]}